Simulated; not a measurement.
{"formula": "CaMg9Ag2", "space_group": "I4_1/amd", "property": "orbital make-up of the electronic states", "method": {"name": "r²SCAN, with Löwdin's projections of the states", "program": "our DFT code", "known_error": "In our tests on 61 crystals, our DFT code and VASP agreed within 0.05 eV on a centre and 1 point on a share nine times in ten, but another choice of orbitals often changes a share by 10 to 60% of itself, and typically moves a centre by 0.1 eV, or by 0.3 for an early metal's d and 0.7 for a metal's p."}, "notes": ["Our DFT code projects the states on free atoms' orbitals, made orthogonal by Löwdin's method, and our own script averages over energy, so counts and shares are approximate.", "A shell's centre is the mean energy of the middle 80% of its filled states, over all its element's atoms, and its marks are the means around their 10% and 90% points. Its count includes its share of the bonds, so a formally empty shell has one too.", "Energies are from the Fermi level, and states are counted down to −12 eV. A shell may have gaps between its marks, so its centre is a mean and needn't be a level. Weight in a distant band can pull a mark far out, and the centre too.", "Densities of states are of both spins, and are converged to about 5%, except beside narrow peaks and in dips. Those at the Fermi level are averaged over about 0.1 eV, so beside a steep edge they take in its tail.", "The empty d shell of Ca is projected on for the shares, and not for the counts.", "The d shell of Ca is wide enough to take in part of the neighbours' states, so its weight at the Fermi level can be too high."], "caution": "Some of these results are doubtful; see the notes after them.", "values": {"filled_shells": {"Ag 4d": {"electrons_per_atom": 9.9, "centre_eV": -5.29, "lower_mark_eV": -5.5, "upper_mark_eV": -4.9}}, "states_at_the_fermi_level_per_eV_per_atom": 0.46, "mean_states_per_eV_per_atom_in_ranges_from_the_fermi_level": {"−1.5 to 0 eV": 0.42, "−0.3 to 0 eV": 0.49, "0 to 0.3 eV": 0.36, "0 to 1.5 eV": 0.35}, "shares_at_the_fermi_level_percent": {"Ca 3d": 17, "Ag 4d": 1, "the rest": 82}, "states_at_the_fermi_level_per_eV_per_atom_of_its_element": {"Ca 3d": 0.95, "Ag 4d": 0.024}}, "structure": {"origin_choice": 2, "cell": {"a": 11.993, "c": 7.644}, "sites": [["Ca", "4a", 0, 0.75, 0.125], ["Mg", "4b", 0, 0.25, 0.375], ["Mg", "32i", 0.1228, 0.0502, 0.1872], ["Ag", "8d", 0, 0, 0.5]], "relaxed_in": "r²SCAN", "starting_structure": "a calculated one from the Alexandria database"}, "ground_state": {"method": "r²SCAN", "program": "our DFT code", "energy_above_hull_meV_per_atom": 24, "magnetic_order": "none"}, "notes_on_the_results": {"notes": ["Within 1.5 eV of the Fermi level the density of states, per eV and atom and averaged over about 0.1 eV, is highest (0.50) at −0.25 eV. Within 1.5 eV of the Fermi level it is lowest (0.29) at +0.40 eV.", "The rest of the states lies in shells that aren't named, such as most elements' outer s, or in no orbital, as between the atoms. At the Fermi level it is so large that the named shells are a poor description. Most metals' empty p shells aren't projected on, so their neighbours' counts and shares take in part of that weight."]}, "run_times": {"this_property": ["Our DFT code, r²SCAN single point with density of states, 2 runs (24 atoms, 6×6×6 k-mesh, 10×10×10 k-mesh for the density of states): 55 s to 1.8 min each on 16 vCPUs.", "Of these, the runs added for the analysis of the shells (methods run: r²SCAN) used 15 vCPU-minutes.", "Of these, the runs added for the analysis of the Fermi level (methods run: r²SCAN) used 28 vCPU-minutes.", "A calculation may also rest on runs that weren't added for it."]}}